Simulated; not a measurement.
{"formula": "Ti3PtBe8", "space_group": "R3m", "property": "relaxed structure and formation energy", "method": {"name": "r²SCAN", "program": "dft", "known_error": "On alloys and other crystals with few anions or none in our tests, it missed measured formation enthalpies by 0.05 eV per atom and volumes by 1.5% on average. Its competing phases and elements may have used any of our builds. Put on one zero, their energies agreed within 0.13 meV per atom in nine of ten, but about one magnetic run in fifty ended in another state."}, "notes": ["A learned potential took the relaxation's first steps, and DFT finished it. No distortion of lower symmetry was looked for, except any that an order of spins or orbitals brings, so the crystal may be unstable against one.", "The values with spin–orbit coupling rest on a further run, with no atom moved and the spins started along c. All the others leave it out.", "The hull is built from a list of measured and predicted phases of these elements, in the same method. Most of those were relaxed by a learned potential and then loosely by DFT, which in a few left the potential's cell as it was.", "In our tests the cohesive energies of 22 transition metals missed by 0.4 eV per atom on average, and a compound carries its elements' errors in proportion.", "The states at the Fermi level are averaged over about 0.1 eV.", "A label such as Ti1 counts that element's sites, in the structure's order.", "The formation energy is relative to ω-Ti (lower in r²SCAN than its usual form), fcc Pt and hcp Be.", "Our list of phases has no other structure of this formula, so none was compared.", "r²SCAN can give a metal moments that are too large, or that the real one lacks, and can choose the wrong order."], "caution": "Some of these results are doubtful; see the notes after them.", "structure": {"cell": {"a": 4.46, "c": 22.101}, "sites": [["Ti", "3a", 0, 0, 0], ["Ti", "3a", 0, 0, 0.1252], ["Ti", "3a", 0, 0, 0.5013], ["Pt", "3a", 0, 0, 0.6245], ["Be", "3a", 0, 0, 0.3129], ["Be", "3a", 0, 0, 0.8141], ["Be", "9b", 0.1649, 0.8351, 0.3951], ["Be", "9b", 0.165, 0.835, 0.8975]], "relaxed_in": "r²SCAN", "before_relaxation": {"source": "a calculated one from the Alexandria database", "space_group": "R3m", "cell": {"a": 4.467, "c": 22.146}, "sites": [["Ti", "3a", 0, 0, 0], ["Ti", "3a", 0, 0, 0.1252], ["Ti", "3a", 0, 0, 0.501], ["Pt", "3a", 0, 0, 0.6246], ["Be", "3a", 0, 0, 0.3127], ["Be", "3a", 0, 0, 0.8142], ["Be", "9b", 0.1647, 0.8353, 0.3953], ["Be", "9b", 0.1652, 0.8348, 0.8973]]}}, "values": {"formation_energy_eV_per_atom": -0.41, "energy_above_hull_meV_per_atom": 0, "cohesive_energy_eV_per_atom": 4.59, "band_gap_eV": 0.0, "states_at_fermi_level_per_eV_per_atom": 0.31, "unenhanced_sommerfeld_coefficient_mJ_per_K2_per_mol_of_atoms": 0.72, "density_g_per_cm3": 5.37, "volume_Å3_per_atom": 10.58, "magnetic_order": "antiferromagnetic", "kind_of_order_is_decided_in_this_method": false, "net_moment_μB_per_formula_unit": 0.0, "formation_energy_with_spin_orbit_eV_per_atom": -0.409, "band_gap_with_spin_orbit_eV": 0.0, "states_at_fermi_level_with_spin_orbit_per_eV_per_atom": 0.31, "dimensions_of_bonding": 3, "is_polar": true, "nearest_neighbours_Å": {"Be–Be": 2.21, "Pt–Be": 2.6, "Ti–Be": 2.6}, "neighbours": {"Ti1": "12 Be (3 at 2.60 and 9 at 2.61 Å), 3 Pt at 2.74 Å and 1 Ti at 2.77 Å", "Ti2": "12 Be (3 at 2.62, 6 at 2.63 and 3 at 2.67 Å) and 4 Ti (3 at 2.74 and 1 at 2.77 Å)", "Ti3": "12 Be (3 at 2.61, 6 at 2.63 and 3 at 2.67 Å), 1 Pt at 2.72 Å and 3 Ti at 2.74 Å", "Pt": "12 Be (6 at 2.60, 3 at 2.62 and 3 at 2.64 Å) and 4 Ti (1 at 2.72 and 3 at 2.74 Å)", "Be1": "6 Be (3 at 2.22 and 3 at 2.23 Å), 3 Ti at 2.61 Å and 3 Pt at 2.62 Å [icosahedron]", "Be2": "6 Be (3 at 2.24 and 3 at 2.30 Å) and 6 Ti (3 at 2.61 and 3 at 2.62 Å) [icosahedron]", "Be3": "6 Be at 2.21 to 2.30 Å, 5 Ti (2 at 2.61, 2 at 2.63 and 1 at 2.67 Å) and 1 Pt at 2.64 Å [icosahedron]", "Be4": "6 Be at 2.21 to 2.25 Å, 2 Pt at 2.60 Å and 4 Ti (1 at 2.60, 2 at 2.63 and 1 at 2.67 Å) [icosahedron]"}, "lowest_mixture_of_other_formulas": [{"formula": "TiBe2", "space_group": "Fd-3m", "share_of_atoms": 0.438, "formation_energy_eV_per_atom": -0.251, "structure_is_from": "the Materials Project"}, {"formula": "TiPtBe5", "space_group": "Pnma", "share_of_atoms": 0.438, "formation_energy_eV_per_atom": -0.507, "structure_is_from": "Alexandria"}, {"formula": "Ti2PtBe3", "space_group": "P6_3/mmc", "share_of_atoms": 0.125, "formation_energy_eV_per_atom": -0.559, "structure_is_by_analogy": true}], "energy_above_that_mixture_meV_per_atom": -9}, "notes_on_the_results": {"notes": ["The relaxed crystal is itself among the listed phases, one from Alexandria.", "The magnetic order is undecided, since the lowest states are too close to rank with confidence."]}, "run_times": {"relaxation_and_ground_state": ["The learned potential PET-MAD, first guess at the structure, which DFT may not use (12 atoms): 14 s on 4 vCPUs (AMD EPYC).", "r²SCAN single point, 3 runs (12 atoms): from 7 s (256 k-points, light settings) to 20 s (256 k-points, spin-polarised, light settings) on 4 vCPUs (Intel Xeon), summing to 43 s.", "r²SCAN single point, 9 runs (spin-polarised): from 12 s (12 atoms, 864 k-points) to 64 s (24 atoms, 432 k-points) on 16 vCPUs (Intel Xeon), summing to 5.4 min.", "r²SCAN relaxation, 4 runs (spin-polarised): from 10 s (12 atoms, 338 k-points, 6 steps) to 2.4 min (24 atoms, 336 k-points, 6 steps) on 16 vCPUs, summing to 4.2 min.", "r²SCAN single point (12 atoms, 256 k-points, spin-polarised, light settings): 2.8 min on 4 vCPUs (Intel Xeon).", "r²SCAN single point with band energies (24 atoms, 432 k-points, bands at 111 k-points, spin-polarised): 33 s on 16 vCPUs (Intel Xeon).", "r²SCAN single point with density of states (24 atoms, 100 k-points, 800-point k-mesh for the density of states, spin-polarised): 37 s on 16 vCPUs (Intel Xeon).", "r²SCAN+SOC single point with density of states (24 atoms, 100 k-points, 800-point k-mesh for the density of states): 67 s on 16 vCPUs (Intel Xeon).", "Together these used 3.4 vCPU-hours."]}}